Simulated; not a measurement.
{"material": "amorphous SiO₂/largely crystalline HfO₂ with an oxide layer of Nd", "family": "dipole layers between amorphous silica and largely crystalline hafnia", "design": {"dopant": "Nd", "codopant": null, "share": 50}, "added_cations_1e14_per_cm2": {"Nd": 7.26}, "method": "Learned potentials made this structure. NEP89 quenched the two films, and PET-MAD relaxed them, and then, with every mass set to 25 u, melted the middle of the stack at 5000 K, held it at 3200 K for 4.5 ps, cooled it to 1400 K in 9 ps and then to 100 K, and relaxed it. r²SCAN in our DFT code at 500 eV (PAW, Γ point, dipole correction) then relaxed it for up to 12 steps, towards 0.12 eV/Å. Atoms tagged 0 stayed where the potentials put them, and those tagged 2 moved as one body. The undoped stacks' and crystalline oxides' values were calculated beforehand in our DFT code, with the same PAW files. A threshold shift is the vacuum step of a blank, which is the same stack with a layer of HfO₂, less this stack's. The learned potential is poor for open 4f shells, so it melted La in place of Nd, and only the DFT relaxation tells the two apart. There Nd is trivalent, with its 4f electrons held in the core, so their levels are left out of the gap.", "check_against_measurements": "This method missed its check: for six elements, differences between mean shifts were 0.32 V off, where 0.25 was allowed and predicting no change gives 0.44. That supports a large change's direction, and not its size. The other quantities are unchecked. No measured shift was compared for Nd.", "limits": "There is no silicon channel, gate metal or fixed charge, and the layer was put at the interface by hand. The potentials have no explicit long-range electrostatics. PET-MAD's energies favour large dipoles more than r²SCAN's do, so it probably exaggerates differences between layers. The slab's free faces can set its gap. The melt's height is fixed by an assumed volume for each oxide, which the added thickness mostly repeats.", "note": "This is one small glass. Its step scatters from glass to glass by 0.6 to 1.2 V, depending on the layer, so only the mean of many is a prediction. A state's shares are as our DFT code divides it among the atoms, and another division would give other shares.", "caution": "Some of these results are doubtful; see the notes after them.", "zero_of_the_shifts": "The blank only adds HfO₂ to HfO₂, which should shift nothing, yet its vacuum step lies 0.26 ± 0.05 V from that of the stack with no layer, for an unknown cause. So the zero of these shifts is unsure by about that much, and those from the blank were mostly more negative than the measured ones.", "threshold_shift_of_all_cells_V": {"mean": -0.508, "standard_error": 0.069, "cells": 127, "mean_from_the_stack_with_no_layer": -0.242}, "r2SCAN": {"vacuum_step_hafnia_less_silica_eV": -0.573, "slab_gap_eV": 3.435, "highest_filled_state_shares": {"O": 0.95, "Si": 0.0, "Hf": 0.05, "Nd": 0.0}, "lowest_empty_state_shares": {"O": 0.58, "Si": 0.42, "Hf": 0.0, "Nd": 0.0}, "threshold_shift_V": -0.573, "largest_force_left_eV_per_angstrom": 0.078, "dopants": {"Nd": {"effective_coordination_number": 6.04, "oxygen_bond_angstrom": 2.427, "share_of_its_oxygens_on_Si": 0.49, "share_of_its_oxygens_on_Hf": 0.67}}, "Si_O_Si_bridges": 38, "oxygens_on_one_Si": 19, "O_O_bonds": 0}, "structure_from_the_learned_potentials": {"cell_angstrom": [10.5, 10.5, 29.0], "elements": "O O O O O O O O O Si O O Si Si O Si Si Si O O O O O O O Si O O O O O Si O O O O O O O O O O Si Si Si O Si O O O Si O O O Si Si O O Si Si Si O Si O Si Si O O Si O Si Si O Hf O O Hf Hf Hf O O Hf Hf O O O O Hf O O O O Hf Hf Hf Hf Hf O O O O Hf Hf O O O Hf O Hf O O O Hf Hf O O Hf O O Hf O Hf O O O Hf Hf O O O O O O Hf O O O O O O O O O O O O Nd Nd O Nd O O O O O Nd O Nd O O Nd Nd Nd O", "tags": "01101110110101000101001000100111001000011100110111111101000100000100111121112212122111121122111111222112222212221121222222121221111122122212111111111111111111111111", "positions_angstrom": [[2.528, 2.356, 7.592], [1.492, 7.849, 12.786], [8.899, 10.185, 10.595], [9.384, 2.866, 5.319], [1.345, 10.472, 14.373], [1.313, 4.213, 11.161], [10.423, 8.925, 16.638], [5.701, 1.542, 7.977], [5.003, 4.912, 12.03], [3.423, 7.928, 9.074], [9.777, 0.232, 5.589], [7.319, 9.088, 12.313], [1.121, 2.605, 8.366], [2.204, 0.821, 13.238], [4.651, 5.591, 5.049], [5.046, 5.304, 8.203], [5.757, 1.38, 6.364], [9.482, 9.068, 9.528], [10.267, 6.33, 7.404], [9.606, 2.627, 11.381], [6.161, 8.542, 7.707], [0.676, 4.146, 8.209], [8.256, 7.041, 17.671], [8.3, 8.687, 6.037], [2.06, 7.514, 8.19], [2.782, 2.344, 5.973], [2.285, 10.261, 11.973], [6.246, 7.569, 5.264], [6.214, 5.723, 7.172], [3.787, 2.618, 18.949], [0.294, 8.508, 10.214], [8.413, 6.568, 10.461], [2.756, 3.814, 5.285], [6.211, 10.37, 5.89], [7.171, 3.559, 11.143], [10.495, 1.789, 7.524], [9.468, 9.701, 8.043], [2.093, 6.323, 5.88], [4.251, 1.66, 5.751], [4.036, 9.426, 8.729], [1.148, 2.031, 9.87], [6.28, 10.15, 10.008], [6.706, 8.83, 6.21], [8.045, 3.649, 5.905], [0.931, 3.896, 15.045], [6.872, 6.132, 10.685], [3.29, 5.213, 5.868], [6.521, 1.028, 15.073], [1.314, 2.011, 12.611], [4.484, 6.718, 8.94], [2.75, 8.731, 12.204], [5.479, 4.328, 9.38], [8.164, 3.222, 13.566], [8.351, 7.87, 9.513], [1.117, 7.121, 6.919], [8.152, 2.652, 12.067], [1.428, 1.684, 5.324], [7.371, 4.934, 5.077], [9.78, 4.975, 8.171], [0.727, 2.745, 11.292], [6.162, 5.963, 5.566], [6.855, 2.518, 5.929], [9.676, 9.382, 6.472], [8.59, 4.231, 7.345], [10.389, 1.69, 5.893], [5.576, 9.987, 8.566], [3.717, 4.89, 7.398], [0.492, 8.458, 6.227], [7.386, 10.278, 11.227], [9.303, 5.409, 9.661], [6.069, 4.684, 10.865], [7.885, 0.842, 15.896], [3.47, 9.1, 23.951], [3.307, 3.877, 17.358], [4.885, 7.885, 18.71], [0.376, 2.428, 15.582], [1.72, 2.7, 23.521], [1.721, 7.948, 23.518], [8.821, 5.183, 14.373], [6.972, 6.659, 23.887], [2.196, 0.147, 17.35], [3.47, 5.284, 22.42], [5.221, 7.948, 23.519], [0.25, 4.533, 13.733], [2.494, 3.959, 15.414], [0.052, 4.891, 16.145], [5.733, 5.448, 17.995], [10.474, 0.035, 22.42], [1.881, 8.053, 18.788], [3.6, 1.284, 13.875], [10.468, 3.85, 23.944], [5.219, 9.415, 22.131], [0.753, 7.984, 20.346], [5.275, 1.266, 19.582], [5.118, 6.264, 19.823], [0.532, 0.321, 16.22], [6.832, 3.786, 17.512], [6.354, 8.172, 15.644], [10.471, 6.661, 23.887], [3.472, 1.41, 23.893], [1.721, 4.164, 22.129], [8.338, 8.325, 16.267], [5.001, 6.877, 16.595], [8.723, 9.419, 22.127], [1.723, 1.437, 21.939], [8.724, 6.69, 21.933], [8.72, 2.698, 23.514], [10.472, 9.102, 23.945], [3.525, 9.37, 18.389], [6.968, 3.848, 23.94], [5.217, 1.436, 21.933], [6.972, 1.409, 23.884], [8.722, 6.221, 19.502], [10.007, 3.259, 17.384], [5.22, 6.687, 21.935], [8.732, 4.391, 18.432], [5.219, 2.698, 23.514], [8.72, 4.167, 22.126], [8.726, 1.439, 21.931], [10.47, 5.284, 22.419], [1.723, 6.686, 21.935], [6.971, 0.032, 22.418], [0.287, 10.176, 20.341], [3.471, 3.851, 23.946], [4.946, 0.175, 17.871], [6.97, 5.284, 22.418], [3.471, 0.033, 22.424], [9.422, 8.145, 19.62], [3.23, 5.849, 17.328], [6.985, 5.615, 20.32], [1.392, 3.485, 18.08], [3.477, 10.495, 20.149], [1.724, 9.412, 22.127], [8.722, 7.951, 23.515], [3.536, 8.353, 16.452], [3.47, 6.659, 23.89], [10.471, 1.409, 23.89], [5.218, 4.165, 22.124], [3.54, 5.365, 20.324], [6.971, 9.1, 23.944], [6.722, 0.012, 20.323], [3.06, 7.973, 10.704], [0.061, 5.94, 20.228], [8.233, 2.27, 16.637], [7.396, 1.195, 11.999], [9.098, 0.11, 15.035], [1.424, 7.088, 16.609], [1.042, 6.325, 10.997], [7.568, 4.677, 15.814], [8.691, 10.423, 19.32], [7.787, 10.171, 17.087], [9.284, 6.797, 11.809], [5.091, 3.308, 16.487], [7.238, 5.613, 13.38], [10.292, 1.304, 17.986], [4.647, 10.316, 15.314], [6.69, 2.444, 18.956], [5.682, 3.818, 14.213], [4.007, 8.722, 13.198], [4.869, 5.942, 14.889], [9.83, 8.941, 12.97], [5.823, 7.221, 12.996], [1.716, 1.622, 19.545], [9.188, 7.298, 14.691]]}, "structure_after_r2SCAN": {"cell_angstrom": [10.5, 10.5, 29.0], "elements": "O O O O O O O O O Si O O Si Si O Si Si Si O O O O O O O Si O O O O O Si O O O O O O O O O O Si Si Si O Si O O O Si O O O Si Si O O Si Si Si O Si O Si Si O O Si O Si Si O Hf O O Hf Hf Hf O O Hf Hf O O O O Hf O O O O Hf Hf Hf Hf Hf O O O O Hf Hf O O O Hf O Hf O O O Hf Hf O O Hf O O Hf O Hf O O O Hf Hf O O O O O O Hf O O O O O O O O O O O O Nd Nd O Nd O O O O O Nd O Nd O O Nd Nd Nd O", "tags": "01101110110101000101001000100111001000011100110111111101000100000100111121112212122111121122111111222112222212221121222222121221111122122212111111111111111111111111", "positions_angstrom": [[2.528, 2.356, 7.592], [1.483, 7.856, 12.932], [8.955, 10.159, 10.58], [9.384, 2.866, 5.319], [1.104, 10.468, 14.101], [1.511, 4.162, 10.896], [10.082, 9.18, 16.285], [5.701, 1.542, 7.977], [4.912, 5.003, 11.864], [3.383, 7.869, 9.111], [9.777, 0.232, 5.589], [7.31, 9.131, 12.259], [1.121, 2.605, 8.366], [2.047, 0.801, 13.028], [4.651, 5.591, 5.049], [5.046, 5.304, 8.203], [5.757, 1.38, 6.364], [9.521, 9.025, 9.518], [10.267, 6.33, 7.404], [9.613, 2.826, 11.12], [6.161, 8.542, 7.707], [0.676, 4.146, 8.209], [7.554, 7.18, 17.257], [8.3, 8.687, 6.037], [2.06, 7.514, 8.19], [2.782, 2.344, 5.973], [2.084, 10.199, 11.79], [6.246, 7.569, 5.264], [6.214, 5.723, 7.172], [3.618, 2.749, 18.484], [0.264, 8.406, 10.294], [8.4, 6.56, 10.416], [2.756, 3.814, 5.285], [6.211, 10.37, 5.89], [7.081, 3.582, 11.119], [10.495, 1.789, 7.524], [9.468, 9.701, 8.043], [2.093, 6.323, 5.88], [4.251, 1.66, 5.751], [4.035, 9.37, 8.813], [1.151, 1.917, 9.81], [6.322, 10.16, 9.966], [6.706, 8.83, 6.21], [8.045, 3.649, 5.905], [0.903, 4.076, 14.643], [6.841, 6.148, 10.522], [3.29, 5.213, 5.868], [6.406, 1.358, 14.522], [1.179, 2.041, 12.485], [4.486, 6.698, 8.964], [2.655, 8.722, 12.144], [5.473, 4.261, 9.307], [8.297, 3.354, 13.377], [8.36, 7.868, 9.478], [1.117, 7.121, 6.919], [8.21, 2.73, 11.908], [1.428, 1.684, 5.324], [7.371, 4.934, 5.077], [9.78, 4.975, 8.171], [0.75, 2.791, 11.127], [6.162, 5.963, 5.566], [6.855, 2.518, 5.929], [9.676, 9.382, 6.472], [8.59, 4.231, 7.345], [10.389, 1.69, 5.893], [5.556, 9.956, 8.57], [3.717, 4.89, 7.398], [0.492, 8.458, 6.227], [7.421, 10.309, 11.168], [9.324, 5.406, 9.667], [6.024, 4.72, 10.766], [7.73, 1.1, 15.384], [3.162, 9.199, 23.363], [3.245, 4.129, 16.952], [4.598, 8.002, 18.198], [0.204, 2.665, 15.162], [1.413, 2.798, 22.933], [1.414, 8.047, 22.93], [8.767, 5.359, 14.038], [6.665, 6.758, 23.299], [1.901, 0.336, 16.986], [3.162, 5.384, 21.832], [4.913, 8.047, 22.931], [0.322, 4.825, 13.304], [2.452, 4.001, 15.017], [0.014, 5.129, 15.689], [5.191, 5.4, 17.506], [10.166, 0.134, 21.832], [1.597, 8.203, 18.19], [3.441, 1.236, 13.632], [10.161, 3.949, 23.356], [4.912, 9.514, 21.543], [0.447, 8.149, 19.724], [5.046, 1.38, 19.053], [4.796, 6.381, 19.294], [0.251, 0.541, 15.87], [6.669, 3.921, 17.146], [6.142, 8.342, 15.082], [10.164, 6.76, 23.299], [3.164, 1.509, 23.305], [1.414, 4.263, 21.541], [8.04, 8.46, 15.92], [4.742, 7.04, 16.157], [8.415, 9.518, 21.539], [1.415, 1.536, 21.351], [8.416, 6.789, 21.345], [8.413, 2.796, 22.926], [10.164, 9.201, 23.357], [3.247, 9.516, 17.866], [6.66, 3.947, 23.352], [4.91, 1.535, 21.345], [6.664, 1.508, 23.296], [8.389, 6.428, 19.026], [9.885, 3.534, 16.96], [4.913, 6.786, 21.347], [8.561, 4.61, 18.008], [4.911, 2.797, 22.926], [8.412, 4.266, 21.538], [8.419, 1.538, 21.343], [10.162, 5.383, 21.831], [1.416, 6.785, 21.347], [6.663, 0.131, 21.83], [-0.011, 10.324, 19.768], [3.163, 3.95, 23.358], [4.704, 0.289, 17.338], [6.662, 5.383, 21.83], [3.163, 0.132, 21.836], [9.117, 8.34, 18.947], [2.91, 6.108, 16.655], [6.654, 5.667, 19.73], [1.265, 3.685, 17.636], [3.218, 10.617, 19.613], [1.416, 9.512, 21.539], [8.414, 8.05, 22.927], [3.353, 8.593, 15.919], [3.163, 6.758, 23.302], [10.163, 1.508, 23.302], [4.911, 4.264, 21.536], [3.207, 5.472, 19.725], [6.664, 9.199, 23.356], [6.448, 0.055, 19.759], [2.948, 7.839, 10.726], [-0.247, 6.14, 19.659], [8.072, 2.452, 16.237], [7.517, 1.254, 11.859], [8.966, 0.403, 14.548], [1.225, 7.431, 15.897], [0.93, 6.193, 11.311], [7.512, 4.828, 15.5], [8.43, 10.698, 18.791], [7.515, 10.381, 16.534], [9.2, 6.753, 11.817], [5.001, 3.363, 16.068], [7.145, 5.678, 13.117], [10.067, 1.582, 17.602], [4.703, 10.412, 14.937], [6.576, 2.491, 18.517], [5.726, 3.905, 13.914], [3.989, 8.855, 13.005], [4.788, 6.025, 14.512], [9.802, 9.093, 12.806], [5.712, 7.298, 12.756], [1.525, 1.76, 18.991], [9.126, 7.457, 14.477]]}, "notes_on_the_results": {"known_limit": "Where our DFT code holds a lanthanide's 4f shell in the core, it uses pslibrary's PAW files with an added f projector. That projector was set by agreement with VASP, so a repeat in VASP isn't wholly independent. "}, "run_times": ["melt and quench of 2 cells with the learned potential PET-MAD, 64 runs (164 atoms): 2,869 to 5,592 s each on 4 vCPUs (AMD EPYC, Intel Xeon).", "r²SCAN relaxation in our DFT code, 127 runs (164 atoms): 146 to 1,504 s each on 16 vCPUs (AMD EPYC, Intel Xeon).", "HSE06 single point in our DFT code, 4 runs (164 atoms): 504 to 680 s each on 16 vCPUs (AMD EPYC, Intel Xeon)."]}